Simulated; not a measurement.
{"formula": "Ca2MgMoN4", "space_group": "Pmn2_1", "property": "band gap", "method": {"name": "HSE06, without phonons or spin–orbit coupling, but for the values that name the coupling", "program": "dft", "known_error": "In our tests on 150 semiconductors to which it gave 1 to 4 eV, HSE06 missed the measured gap by 0.3 eV on average, and was up to about 1 eV too narrow in ionic ones."}, "notes": ["HSE06's band edges were sought on its k-mesh, at points where the ground state's bands lie at or near their edges, and where its own levels pointed to a narrower gap. So a place that symmetry doesn't fix is usually taken from those bands, and is only rough.", "Coordinates of k are in the reciprocal axes of the conventional cell."], "values": {"band_gap_eV": 3.59, "gap_type": "indirect, but nearly direct", "valence_top_at": "zone-boundary point k = (0, 0.5, 0)", "conduction_bottom_at": "near k = (0, 0.33, 0)", "least_direct_gap_eV": 3.61, "least_direct_gap_at": "zone-boundary point k = (0, 0.5, 0)", "band_gap_with_spin_orbit_eV": 3.59}, "structure": {"cell": {"a": 7.074, "b": 6.424, "c": 5.386}, "sites": [["Ca", "4b", 0.2469, 0.1761, 0], ["Mg", "2a", 0, 0.3477, 0.4823], ["Mo", "2a", 0, 0.6615, 0.973], ["N", "2a", 0, 0.3949, 0.1008], ["N", "2a", 0, 0.6385, 0.635], ["N", "4b", 0.2274, 0.8066, 0.0479]], "relaxed_in": "r²SCAN", "starting_structure": "a calculated one from the Alexandria database"}, "ground_state": {"method": "r²SCAN", "program": "dft", "energy_above_hull_meV_per_atom": 35, "band_gap_eV": 2.84, "magnetic_order": "none"}, "notes_on_the_results": {"notes": ["At their nearest, the two edges' k-points lie 0.16 Å⁻¹ apart.", "Spin–orbit coupling doesn't change the gap in r²SCAN on this structure, and so is taken not to change HSE06's."]}, "run_times": {"this_property": ["HSE06 single point with band energies (16 atoms, 54 k-points, bands at 7 k-points): 37 s on 16 vCPUs (AMD EPYC).", "r²SCAN+SOC single point with band energies (16 atoms, 48 k-points, with a search for the band edges over many further k-points): 50 s on 16 vCPUs (AMD EPYC).", "Together these used 23 vCPU-minutes.", "Of these, the runs added for a study of the band edges with spin–orbit coupling (methods run: r²SCAN+SOC) used 13 vCPU-minutes.", "A calculation may also rest on runs that weren't added for it."]}}